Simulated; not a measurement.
{"formula": "Ge3(PO4)F3", "space_group": "P1", "property": "Raman spectrum", "method": {"name": "harmonic modes at Γ, from force constants, Born charges and Raman tensors by perturbation theory in r²SCAN, with Placzek's formula for a powder's areas at 532 nm and 300 K, off resonance", "program": "The DFT code, with our own scripts for the modes, their symmetries and their areas", "known_error": "In our tests on 40 insulators, half of 110 measured Raman lines were met within 1.4%, and nine in ten within 7%; the line of largest area was the one that is measured strongest in 8 of 10 crystals (whose spectra we took from memory), and no efficiency was set against a measured one."}, "notes": ["Strongest means of largest area. Widths aren't calculated, and a narrow line may stand taller.", "Only a few kinds of bond are examined in naming a mode's motion, so it may also stretch others.", "The remaining notes are on the crystal's structure and ground state.", "The gap in r²SCAN is typically 20 to 30% too narrow, by our tests."], "caution": "Some of these results are doubtful; see the notes after them.", "structure": {"cell": {"a": 4.625, "b": 6.728, "c": 6.973, "alpha": 113.21, "beta": 104.53, "gamma": 102.87}, "sites": [["Ge", "1a", 0, 0, 0], ["Ge", "1a", 0.0281, 0.4015, 0.6592], ["Ge", "1a", 0.7539, 0.6857, 0.3051], ["P", "1a", 0.4536, -0.0039, 0.6116], ["O", "1a", 0.0987, 0.9638, 0.5747], ["O", "1a", 0.4508, 0.788, 0.4095], ["O", "1a", 0.6089, 0.9953, 0.8337], ["O", "1a", 0.6142, 0.2257, 0.62], ["F", "1a", 0.2047, 0.4433, 0.9397], ["F", "1a", 0.76, 0.8808, 0.1537], ["F", "1a", 0.8916, 0.6817, 0.7885]], "relaxed_in": "r²SCAN", "starting_structure": "a calculated one from the Alexandria database"}, "values": {"lines_allowed_by_symmetry": 30, "strongest_line_cm-1": 62, "strongest_line_percent_of_area": 10, "strongest_line_efficiency_1e-9_per_cm_per_sr": 43, "total_efficiency_1e-9_per_cm_per_sr": 450, "lines": [{"frequency_cm-1": 56, "symmetry": "A", "area_percent_of_strongest": 99, "kinetic_energy_and_motion": "O 34%, Ge 33%, F 29%"}, {"frequency_cm-1": 62, "symmetry": "A", "area_percent_of_strongest": 100, "kinetic_energy_and_motion": "Ge 45%, F 30%, O 21%"}, {"frequency_cm-1": 70, "symmetry": "A", "area_percent_of_strongest": 74, "kinetic_energy_and_motion": "F 44%, Ge 39%, O 15%"}, {"frequency_cm-1": 80, "symmetry": "A", "area_percent_of_strongest": 63, "kinetic_energy_and_motion": "F 49%, Ge 48%"}, {"frequency_cm-1": 101, "symmetry": "A", "area_percent_of_strongest": 72, "kinetic_energy_and_motion": "F 45%, Ge 44%"}, {"frequency_cm-1": 109, "symmetry": "A", "area_percent_of_strongest": 25, "kinetic_energy_and_motion": "Ge 44%, O 33%, F 20%"}, {"frequency_cm-1": 141, "symmetry": "A", "area_percent_of_strongest": 55, "kinetic_energy_and_motion": "Ge 32%, O 32%, F 30%"}, {"frequency_cm-1": 146, "symmetry": "A", "area_percent_of_strongest": 80, "kinetic_energy_and_motion": "Ge 60%, O 20%, F 19%"}, {"frequency_cm-1": 149, "symmetry": "A", "area_percent_of_strongest": 82, "kinetic_energy_and_motion": "Ge 67%, F 24%"}, {"frequency_cm-1": 183, "symmetry": "A", "area_percent_of_strongest": 15, "kinetic_energy_and_motion": "F 36%, O 34%, Ge 23%"}, {"frequency_cm-1": 209, "symmetry": "A", "area_percent_of_strongest": 16, "kinetic_energy_and_motion": "F 33%, Ge 32%, O 28%"}, {"frequency_cm-1": 225, "symmetry": "A", "area_percent_of_strongest": 5, "kinetic_energy_and_motion": "F 82%"}, {"frequency_cm-1": 239, "symmetry": "A", "area_percent_of_strongest": 7, "kinetic_energy_and_motion": "F 43%, Ge 28%, O 23%"}, {"frequency_cm-1": 256, "symmetry": "A", "area_percent_of_strongest": 5, "kinetic_energy_and_motion": "F 46%, O 32%, Ge 21%"}, {"frequency_cm-1": 278, "symmetry": "A", "area_percent_of_strongest": 11, "kinetic_energy_and_motion": "O 45%, F 31%, Ge 23%"}, {"frequency_cm-1": 290, "symmetry": "A", "area_percent_of_strongest": 15, "kinetic_energy_and_motion": "Ge 41%, F 39%, O 18%"}, {"frequency_cm-1": 309, "symmetry": "A", "area_percent_of_strongest": 9, "kinetic_energy_and_motion": "F 65%, Ge 18%, O 16%; stretches Ge–F"}, {"frequency_cm-1": 339, "symmetry": "A", "area_percent_of_strongest": 46, "kinetic_energy_and_motion": "O 41%, Ge 36%"}, {"frequency_cm-1": 378, "symmetry": "A", "area_percent_of_strongest": 83, "kinetic_energy_and_motion": "F 40%, O 40%, Ge 18%; stretches Ge–F"}, {"frequency_cm-1": 397, "symmetry": "A", "area_percent_of_strongest": 16, "kinetic_energy_and_motion": "O 80%; bends PO₄ groups"}, {"frequency_cm-1": 420, "symmetry": "A", "area_percent_of_strongest": 28, "kinetic_energy_and_motion": "O 84%; bends PO₄ groups"}, {"frequency_cm-1": 433, "symmetry": "A", "area_percent_of_strongest": 4, "kinetic_energy_and_motion": "F 46%, O 38%; stretches Ge–F"}, {"frequency_cm-1": 548, "symmetry": "A", "area_percent_of_strongest": 43, "kinetic_energy_and_motion": "O 70%, P 27%; bends PO₄ groups"}, {"frequency_cm-1": 557, "symmetry": "A", "area_percent_of_strongest": 36, "kinetic_energy_and_motion": "F 71%, Ge 21%; stretches Ge–F"}, {"frequency_cm-1": 590, "symmetry": "A", "area_percent_of_strongest": 3, "kinetic_energy_and_motion": "O 61%, P 30%; bends PO₄ groups"}, {"frequency_cm-1": 614, "symmetry": "A", "area_percent_of_strongest": 5, "kinetic_energy_and_motion": "O 71%, P 26%; bends PO₄ groups"}, {"frequency_cm-1": 969, "symmetry": "A", "area_percent_of_strongest": 17, "kinetic_energy_and_motion": "O 66%, P 34%; stretches P–O antisymmetrically"}, {"frequency_cm-1": 1001, "symmetry": "A", "area_percent_of_strongest": 13, "kinetic_energy_and_motion": "O 91%; stretches P–O"}, {"frequency_cm-1": 1040, "symmetry": "A", "area_percent_of_strongest": 8, "kinetic_energy_and_motion": "O 61%, P 38%; stretches P–O antisymmetrically"}, {"frequency_cm-1": 1061, "symmetry": "A", "area_percent_of_strongest": 6, "kinetic_energy_and_motion": "O 61%, P 39%; stretches P–O antisymmetrically"}], "optical_modes_by_where_symmetry_allows_them": {"Raman and infrared": "30A"}, "mean_electronic_permittivity": 2.92}, "ground_state": {"method": "r²SCAN", "program": "dft", "energy_above_hull_meV_per_atom": 16, "magnetic_order": "none"}, "notes_on_the_results": {"notes": ["The line at 56 cm⁻¹ is 99% as strong as the strongest, so a small error could make them change places.", "In the vibration at 62 cm⁻¹, with the largest move of an atom taken as 0.1 Å, the first-order changes of length include −0.01 to +0.02 Å for Ge–F (1.80 to 2.06 Å long, and changing most at 2.06).", "For the three strongest lines, the sites with at least 15% of the kinetic energy are: Ge1 (23%), F2 (22%) and Ge2 (20%) in the A line at 62 cm⁻¹; none in the A line at 56 cm⁻¹; F3 (37%) and O1 (17%) in the A line at 378 cm⁻¹. An element's sites are numbered in the structure's order.", "Polar modes are given at their transverse frequencies, with only the Raman area that is scattered within about 15 cm⁻¹ of those. Their longitudinal and oblique waves scatter at other frequencies, up to 1119 cm⁻¹, and are left out of the lines, the total and the shares.", "A separate calculation of its harmonic spectrum, by frozen waves, found no imaginary mode at its own wavevectors."]}, "run_times": {"this_property": ["r²SCAN DFPT Γ-point phonons, permittivity and Born charges with their ground state (11 atoms, 60 k-points, further k-points of its own for the field's response): 37 s on 16 vCPUs (AMD EPYC).", "r²SCAN DFPT Raman tensors and χ⁽²⁾ with their ground state (11 atoms, 36 k-points, 80-point k-mesh for the density and further k-points of its own for the field's response): 50 s on 16 vCPUs (Intel Xeon).", "Together these used 23 vCPU-minutes."]}}